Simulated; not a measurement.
{"formula": "Ag2GaAlS4", "space_group": "I-4", "property": "self-trapping of a carrier as a small polaron", "of": {"carrier": "hole"}, "method": {"name": "r²SCAN supercell at one k-point, searched from several distortions in PBEsol, with the carrier's self-interaction avoided by taking its energy from an orbital of the distorted, neutral cell and its forces from a run with a twentieth of it, and corrected for the cell's size", "program": "VASP 6.6.1, with our DFT code for the permittivities, and pydefect 0.10.1 for the correction", "known_error": "In 34 cases in oxides and halides, of which only three were free holes, it agreed with measurement on whether a carrier traps itself."}, "notes": ["A starting distortion around a single atom was calculated for S and Ag, and for no other element.", "Only a few of the crystal's bonds and sites were distorted, so a trap elsewhere isn't ruled out.", "The remaining notes are on the crystal's structure and ground state.", "r²SCAN puts Cu's and Ag's filled d levels too high, so such a compound's gap is typically 0.6 to 1.1 eV too narrow, and can close."], "caution": "Some of these results are doubtful; see the notes after them.", "values": {"trapping_energy_eV": 0.0}, "structure": {"cell": {"a": 5.745, "c": 10.36}, "sites": [["Ag", "2a", 0, 0, 0], ["Ag", "2c", 0, 0.5, 0.25], ["Ga", "2b", 0, 0, 0.5], ["Al", "2d", 0, 0.5, 0.75], ["S", "8g", 0.2078, 0.2514, 0.6262]], "relaxed_in": "r²SCAN", "starting_structure": "a calculated one from the Open Quantum Materials Database"}, "ground_state": {"method": "r²SCAN", "program": "our DFT code", "energy_above_hull_meV_per_atom": 1, "magnetic_order": "none"}, "notes_on_the_results": {"notes": ["The supercell has 48 atoms, and its images lie 10.5 Å apart. In that cell, at one mean-value k-point, away from Γ, VASP relaxed five starting distortions with PBEsol, in which none bound the hole, and then the likeliest of them with r²SCAN. In r²SCAN, at that k-point, the undistorted cell's highest filled orbital is 51% on Ag and 47% on S, counting only what lies within spheres about the atoms.", "No self-trapped hole was found. Held on and around one Ag (one with 4 S neighbours), it costs 0.02 eV more than a free hole at the valence-band top, and is on the verge of spreading out. So the trapping energy is given as 0, though that cost is within this method's error. A large polaron, wider than the cell, isn't ruled out."]}, "run_times": {"this_property": ["Our DFT code, r²SCAN single point (8 atoms, 4×4×4 k-mesh): 5 s on 4 vCPUs (Intel Xeon 6975P-C).", "Our DFT code, r²SCAN DFPT Γ-point phonons, permittivity and Born charges with their ground state (8 atoms, 5×5×5 k-mesh, further k-points of its own for the field's response): 37 s on 16 vCPUs (AMD EPYC).", "pydefect, finite-size charge corrections: 2 s on 4 vCPUs (Intel Xeon)."]}}